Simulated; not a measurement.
{"material": "amorphous SiO₂/largely crystalline HfO₂ with an oxide layer of 50% La and 50% U", "family": "dipole layers between amorphous silica and largely crystalline hafnia", "design": {"dopant": "U", "codopant": "La", "share": 50}, "added_cations_1e14_per_cm2": {"La": 3.63, "U": 3.63}, "method": "Learned potentials made this structure. NEP89 quenched the two films, and PET-MAD relaxed them, and then, with every mass set to 25 u, melted the middle of the stack at 5000 K, held it at 3200 K for 4.5 ps, cooled it to 1400 K in 9 ps and then to 100 K, and relaxed it. r²SCAN at 500 eV (PAW, Γ point, dipole correction) then relaxed it for up to 12 steps, towards 0.12 eV/Å. Atoms tagged 0 stayed where the potentials put them, and those tagged 2 moved as one body. The undoped stacks' and crystalline oxides' values were calculated beforehand in the DFT code, with the same PAW files. A threshold shift is the vacuum step of a blank, which is the same stack with a layer of HfO₂, less this stack's.", "check_against_measurements": "This method missed its check: for six elements, differences between mean shifts were 0.32 V off, where 0.25 was allowed and predicting no change gives 0.44. That supports a large change's direction, and not its size. The other quantities are unchecked. No measured shift was compared for U.", "limits": "There is no silicon channel, gate metal or fixed charge, and the layer was put at the interface by hand. The potentials have no explicit long-range electrostatics. PET-MAD's energies favour large dipoles more than r²SCAN's do, so it probably exaggerates differences between layers. The slab's free faces can set its gap. The melt's height is fixed by an assumed volume for each oxide, which the added thickness mostly repeats.", "note": "This is one small glass. Its step scatters from glass to glass by 0.6 to 1.2 V, depending on the layer, so only the mean of many is a prediction. A state's shares are as the DFT code divides it among the atoms, and another division would give other shares.", "zero_of_the_shifts": "The blank only adds HfO₂ to HfO₂, which should shift nothing, yet its vacuum step lies 0.26 ± 0.05 V from that of the stack with no layer, for an unknown cause. So the zero of these shifts is unsure by about that much, and those from the blank were mostly more negative than the measured ones.", "threshold_shift_of_all_cells_V": {"mean": -0.339, "standard_error": 0.064, "cells": 125, "mean_from_the_stack_with_no_layer": -0.081}, "r2SCAN": {"vacuum_step_hafnia_less_silica_eV": -1.454, "slab_gap_eV": 1.838, "highest_filled_state_shares": {"O": 0.92, "Si": 0.0, "Hf": 0.02, "U": 0.04, "La": 0.02}, "lowest_empty_state_shares": {"O": 0.11, "Si": 0.0, "Hf": 0.01, "U": 0.88, "La": 0.0}, "threshold_shift_V": 0.488, "largest_force_left_eV_per_angstrom": 0.099, "dopants": {"La": {"effective_coordination_number": 4.73, "oxygen_bond_angstrom": 2.378, "share_of_its_oxygens_on_Si": 0.52, "share_of_its_oxygens_on_Hf": 0.43}, "U": {"effective_coordination_number": 4.14, "oxygen_bond_angstrom": 2.003, "share_of_its_oxygens_on_Si": 0.32, "share_of_its_oxygens_on_Hf": 0.53}}, "Si_O_Si_bridges": 40, "oxygens_on_one_Si": 16, "O_O_bonds": 0}, "HSE06_on_that_structure": {"vacuum_step_hafnia_less_silica_eV": -1.577, "slab_gap_eV": 3.145}, "structure_from_the_learned_potentials": {"cell_angstrom": [10.5, 10.5, 30.0], "elements": "O Si Si Si O O O Si O O O O O O O Si O O Si Si O O Si O O Si O O Si O Si O Si O Si O O O Si O O O O O Si Si O O O Si O O O O Si O O Si O O O O O Si O Si O Si Si Si O O O O Hf O O O Hf Hf O Hf O Hf Hf O O Hf O O O O Hf O O O O Hf Hf O O O Hf O O Hf O O O O Hf O Hf Hf O O Hf Hf Hf O O O O O O O O O Hf O O Hf Hf Hf Hf O O O O Hf O O O O O O U O O O O O O U O O La O La O O U O O La O U O La O", "tags": "00010101100101010011101101110001011110000001000010010101011110101100010112121211111222221212111212222222112122211212121121221211112122121122211111111111111111111111111111", "positions_angstrom": [[7.743, 0.365, 5.543], [9.655, 6.299, 8.162], [7.18, 1.645, 6.418], [8.319, 5.481, 10.565], [1.966, 5.513, 5.745], [2.735, 4.049, 9.618], [10.245, 7.582, 7.377], [2.378, 9.477, 10.329], [1.284, 0.047, 10.863], [6.762, 8.245, 5.349], [7.498, 1.3, 7.996], [9.475, 1.08, 10.222], [8.402, 5.485, 7.512], [5.914, 10.338, 12.391], [0.429, 5.288, 8.084], [10.093, 0.415, 15.989], [3.124, 0.401, 6.77], [3.268, 7.054, 7.508], [1.576, 6.933, 12.034], [1.85, 4.013, 10.94], [8.598, 3.946, 10.315], [9.973, 4.476, 5.792], [5.481, 6.555, 10.899], [4.842, 5.964, 12.276], [5.882, 6.712, 7.336], [7.879, 4.59, 13.184], [5.867, 8.077, 11.158], [7.151, 10.128, 10.124], [1.796, 0.036, 7.64], [5.55, 1.588, 6.219], [4.544, 6.226, 8.094], [2.217, 8.004, 10.968], [3.195, 3.532, 8.186], [9.213, 6.548, 9.699], [4.103, 6.315, 13.736], [5.252, 2.0, 11.284], [8.493, 5.773, 12.207], [1.057, 1.199, 8.534], [6.973, 10.341, 8.545], [4.412, 6.795, 5.21], [4.245, 4.676, 7.712], [9.366, 8.758, 5.358], [4.045, 2.17, 8.295], [4.03, 4.823, 14.502], [7.913, 9.271, 5.938], [8.308, 4.665, 6.114], [7.144, 5.593, 5.311], [2.264, 9.379, 8.685], [5.657, 2.774, 14.591], [2.872, 6.86, 5.93], [5.365, 10.351, 8.187], [4.44, 6.477, 9.678], [7.734, 9.245, 7.587], [3.802, 10.151, 10.802], [6.051, 6.814, 5.724], [0.885, 2.729, 10.815], [7.751, 3.126, 6.088], [6.826, 9.296, 11.538], [9.894, 9.387, 15.433], [8.942, 7.505, 21.133], [2.074, 6.75, 17.062], [1.903, 3.441, 7.174], [0.257, 7.51, 12.681], [0.908, 4.65, 6.651], [1.269, 5.479, 11.294], [4.578, 0.6, 11.85], [0.64, 10.018, 6.669], [0.274, 8.526, 6.177], [4.538, 0.976, 7.337], [0.531, 1.28, 10.095], [1.712, 7.989, 5.54], [2.654, 4.105, 17.587], [3.152, 9.332, 20.131], [2.25, 5.794, 22.969], [10.052, 2.421, 20.551], [10.223, 2.298, 22.763], [7.784, 8.119, 17.43], [2.25, 9.294, 22.972], [2.29, 3.783, 19.586], [5.273, 5.605, 20.547], [6.452, 10.331, 16.564], [10.229, 5.951, 20.597], [0.738, 9.056, 18.717], [3.716, 9.293, 24.37], [6.38, 0.55, 23.268], [7.496, 2.301, 22.97], [4.968, 5.799, 22.785], [6.38, 7.548, 23.268], [6.09, 9.068, 19.034], [5.011, 0.547, 24.742], [6.076, 7.556, 21.13], [7.826, 4.05, 24.786], [7.657, 7.744, 19.544], [5.468, 3.789, 18.878], [3.796, 4.238, 20.848], [7.493, 9.299, 22.973], [9.216, 1.588, 15.364], [3.716, 2.292, 24.37], [8.973, 2.298, 24.35], [10.265, 7.548, 24.717], [7.825, 0.551, 24.785], [10.221, 5.797, 22.762], [3.715, 5.793, 24.367], [4.968, 9.298, 22.786], [1.105, 0.753, 16.316], [8.786, 3.495, 15.594], [2.568, 7.542, 24.786], [8.594, 9.625, 19.667], [2.568, 4.043, 24.785], [5.011, 7.544, 24.743], [1.136, 0.543, 23.25], [4.09, 6.704, 19.373], [2.437, 7.721, 18.983], [1.136, 4.043, 23.248], [5.854, 0.576, 21.194], [2.568, 0.543, 24.79], [7.66, 3.995, 18.786], [8.973, 5.797, 24.35], [9.716, 8.407, 17.343], [0.764, 2.501, 19.034], [10.266, 4.045, 24.718], [7.194, 2.961, 16.979], [10.263, 0.548, 24.718], [5.011, 4.047, 24.744], [1.093, 7.58, 21.031], [4.969, 2.3, 22.787], [0.434, 0.562, 21.034], [3.27, 1.98, 19.807], [10.279, 9.189, 20.624], [8.762, 3.254, 13.405], [2.251, 2.292, 22.972], [4.998, 9.326, 20.673], [1.135, 7.544, 23.248], [8.972, 9.297, 24.35], [5.068, 2.423, 20.534], [7.495, 5.798, 22.971], [8.118, 8.98, 12.368], [7.874, 5.212, 14.685], [7.826, 7.548, 24.784], [6.38, 4.049, 23.268], [10.221, 9.298, 22.763], [6.93, 5.871, 19.254], [6.395, 3.936, 21.166], [1.306, 5.682, 19.218], [10.11, 6.849, 16.131], [6.541, 4.034, 12.465], [4.828, 3.714, 16.699], [2.609, 6.71, 13.279], [0.246, 4.217, 15.446], [4.881, 7.376, 14.621], [9.071, 4.303, 20.252], [3.375, 8.9, 17.593], [8.26, 2.027, 19.44], [4.604, 3.206, 13.088], [5.654, 1.242, 18.813], [3.76, 1.218, 13.104], [7.888, 2.077, 11.314], [4.109, 2.055, 16.674], [5.316, 8.061, 16.755], [9.241, 4.381, 17.461], [0.902, 4.002, 21.156], [7.307, 0.544, 18.084], [5.486, 5.404, 16.747], [2.948, 3.72, 12.132], [2.408, 0.515, 18.103], [9.293, 0.101, 17.447], [0.77, 5.332, 16.981], [9.586, 6.932, 18.839], [9.04, 7.638, 13.926], [6.753, 5.79, 10.303]]}, "structure_after_r2SCAN": {"cell_angstrom": [10.5, 10.5, 30.0], "elements": "O Si Si Si O O O Si O O O O O O O Si O O Si Si O O Si O O Si O O Si O Si O Si O Si O O O Si O O O O O Si Si O O O Si O O O O Si O O Si O O O O O Si O Si O Si Si Si O O O O Hf O O O Hf Hf O Hf O Hf Hf O O Hf O O O O Hf O O O O Hf Hf O O O Hf O O Hf O O O O Hf O Hf Hf O O Hf Hf Hf O O O O O O O O O Hf O O Hf Hf Hf Hf O O O O Hf O O O O O O U O O O O O O U O O La O La O O U O O La O U O La O", "tags": "00010101100101010011101101110001011110000001000010010101011110101100010112121211111222221212111212222222112122211212121121221211112122121122211111111111111111111111111111", "positions_angstrom": [[7.743, 0.365, 5.543], [9.655, 6.299, 8.162], [7.18, 1.645, 6.418], [8.356, 5.419, 10.541], [1.966, 5.513, 5.745], [2.761, 4.019, 9.636], [10.245, 7.582, 7.377], [2.402, 9.437, 10.317], [1.339, 0.024, 10.873], [6.762, 8.245, 5.349], [7.498, 1.3, 7.996], [9.511, 0.975, 10.207], [8.402, 5.485, 7.512], [5.9, 10.213, 12.404], [0.429, 5.288, 8.084], [10.401, 0.37, 15.856], [3.124, 0.401, 6.77], [3.268, 7.054, 7.508], [1.625, 6.879, 11.985], [1.861, 3.959, 10.945], [8.73, 3.902, 10.322], [9.973, 4.476, 5.792], [5.575, 6.473, 10.851], [4.912, 5.863, 12.213], [5.882, 6.712, 7.336], [7.952, 4.539, 13.177], [6.115, 7.935, 11.18], [7.144, 10.126, 10.124], [1.796, 0.036, 7.64], [5.55, 1.588, 6.219], [4.544, 6.226, 8.094], [2.243, 7.95, 10.918], [3.195, 3.532, 8.186], [9.211, 6.536, 9.703], [4.181, 6.275, 13.653], [5.306, 1.913, 11.272], [8.48, 5.752, 12.186], [1.057, 1.199, 8.534], [6.973, 10.341, 8.545], [4.412, 6.795, 5.21], [4.245, 4.676, 7.712], [9.366, 8.758, 5.358], [4.045, 2.17, 8.295], [4.129, 4.792, 14.44], [7.913, 9.271, 5.938], [8.308, 4.665, 6.114], [7.144, 5.593, 5.311], [2.264, 9.379, 8.685], [5.675, 2.687, 14.55], [2.872, 6.86, 5.93], [5.365, 10.351, 8.187], [4.494, 6.521, 9.671], [7.734, 9.245, 7.587], [3.842, 10.07, 10.794], [6.051, 6.814, 5.724], [0.898, 2.677, 10.821], [7.751, 3.126, 6.088], [6.901, 9.275, 11.534], [10.218, 9.332, 15.286], [9.267, 7.47, 20.946], [1.733, 7.135, 17.09], [1.903, 3.441, 7.174], [0.306, 7.455, 12.627], [0.908, 4.65, 6.651], [1.283, 5.428, 11.279], [4.611, 0.52, 11.839], [0.64, 10.018, 6.669], [0.274, 8.526, 6.177], [4.538, 0.976, 7.337], [0.562, 1.232, 10.096], [1.712, 7.989, 5.54], [2.947, 4.3, 17.43], [3.474, 9.328, 20.016], [2.6, 5.764, 22.834], [10.397, 2.405, 20.409], [10.573, 2.268, 22.627], [8.197, 8.177, 17.32], [2.601, 9.264, 22.836], [2.626, 3.799, 19.448], [5.569, 5.585, 20.426], [6.8, 10.309, 16.46], [10.537, 5.904, 20.48], [1.017, 9.114, 18.675], [4.067, 9.263, 24.234], [6.731, 0.52, 23.132], [7.846, 2.271, 22.835], [5.318, 5.769, 22.65], [6.731, 7.518, 23.132], [6.38, 9.024, 18.866], [5.362, 0.517, 24.607], [6.414, 7.526, 20.985], [8.177, 4.02, 24.651], [7.985, 7.697, 19.36], [5.703, 3.785, 18.755], [4.112, 4.19, 20.761], [7.844, 9.27, 22.837], [9.489, 1.546, 15.279], [4.066, 2.262, 24.234], [9.323, 2.268, 24.215], [10.616, 7.518, 24.582], [8.175, 0.521, 24.65], [10.572, 5.767, 22.627], [4.065, 5.763, 24.232], [5.318, 9.268, 22.651], [1.416, 0.7, 16.166], [8.974, 3.434, 15.537], [2.918, 7.512, 24.65], [8.841, 9.646, 19.62], [2.919, 4.013, 24.65], [5.362, 7.514, 24.607], [1.487, 0.513, 23.115], [4.321, 6.651, 19.306], [2.682, 7.707, 18.944], [1.486, 4.013, 23.112], [6.175, 0.529, 21.051], [2.918, 0.513, 24.655], [7.899, 3.925, 18.741], [9.323, 5.767, 24.214], [10.178, 8.349, 17.172], [1.093, 2.532, 18.871], [10.617, 4.015, 24.583], [7.44, 2.929, 16.895], [10.614, 0.518, 24.582], [5.362, 4.017, 24.608], [1.411, 7.569, 20.893], [5.319, 2.27, 22.651], [0.773, 0.557, 20.896], [3.583, 1.97, 19.646], [10.56, 9.199, 20.521], [8.879, 3.226, 13.362], [2.601, 2.262, 22.836], [5.324, 9.28, 20.546], [1.486, 7.514, 23.112], [9.322, 9.268, 24.215], [5.356, 2.382, 20.427], [7.845, 5.768, 22.835], [8.223, 9.124, 12.363], [7.958, 5.123, 14.682], [8.177, 7.518, 24.649], [6.731, 4.019, 23.133], [10.572, 9.268, 22.627], [7.216, 5.84, 19.116], [6.731, 3.892, 20.985], [1.594, 5.639, 19.112], [10.127, 6.663, 15.93], [6.618, 3.937, 12.47], [5.01, 3.752, 16.623], [2.683, 6.666, 13.213], [0.494, 4.125, 15.445], [4.973, 7.35, 14.505], [9.382, 4.273, 20.149], [3.662, 8.797, 17.492], [8.604, 1.985, 19.334], [4.657, 3.164, 13.026], [6.035, 1.244, 18.704], [3.816, 1.19, 13.084], [7.968, 2.025, 11.283], [4.28, 2.095, 16.717], [5.584, 8.079, 16.605], [9.448, 4.354, 17.403], [1.251, 3.969, 21.021], [7.658, 0.442, 18.025], [5.687, 5.444, 16.633], [2.938, 3.671, 12.157], [2.669, 0.48, 18.019], [9.651, 0.025, 17.332], [0.857, 5.353, 16.903], [9.923, 6.847, 18.663], [9.101, 7.666, 13.847], [6.773, 5.607, 10.235]]}, "run_times": ["melt and quench of 2 cells with the learned potential PET-MAD, 64 runs (170 atoms): 2,102 to 7,234 s each on 4 vCPUs (AMD EPYC, Intel Xeon).", "r²SCAN relaxation, 128 runs (170 atoms): 391 to 4,549 s each on 16 vCPUs (AMD EPYC, Intel Xeon).", "HSE06 single point, 4 runs (170 atoms): 601 to 2,364 s each on 16 vCPUs (AMD EPYC, Intel Xeon)."]}